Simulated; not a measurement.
{"formula": "MgMoO4", "space_group": "C2/m", "property": "relaxed structure and ground state", "method": {"name": "BEEF-vdW", "program": "VASP 6.6.1", "in_general": "The crystal is relaxed with density functional theory in VASP, a plane-wave PAW code, using BEEF-vdW, a nonlocal van der Waals functional that was trained on molecules, solids and surfaces, with spin. DFT starts from a learned potential's guess (PET-MAD or PET-OMat) where that lies near the starting structure, and from the starting structure too where the guess goes far. A few collinear magnetic orders are tried wherever a moment survives, and the relaxation keeps the starting symmetry unless such an order lowers it. All this is at 0 K, for perfectly ordered crystals, without zero-point energy, spin–orbit coupling or a Hubbard U. VASP gives the energies, forces and stresses, and our own optimiser moves the atoms and the cell, with the stress corrected for the finite cutoff."}, "structure": {"cell": {"a": 10.447, "b": 9.466, "c": 7.123, "beta": 106.23}, "sites": [["Mg", "4g", 0, 0.1795, 0], ["Mg", "4i", 0.2026, 0, 0.3601], ["Mo", "4h", 0, 0.2517, 0.5], ["Mo", "4i", 0.272, 0, 0.9058], ["O", "4i", 0.1416, 0, 0.0386], ["O", "4i", 0.2048, 0, 0.6495], ["O", "8j", 0.0428, 0.1535, 0.3068], ["O", "8j", 0.1338, 0.3459, 0.0289], ["O", "8j", 0.1398, 0.3558, 0.6066]], "relaxed_in": "BEEF-vdW", "starting_structure": "a measured one from the Crystallography Open Database", "before_relaxation": {"space_group": "C2/m", "cell": {"a": 10.157, "b": 9.246, "c": 7.03, "beta": 105.9}, "sites": [["Mg", "4g", 0, 0.1766, 0], ["Mg", "4i", 0.1986, 0, 0.3593], ["Mo", "4h", 0, 0.2534, 0.5], ["Mo", "4i", 0.2712, 0, 0.9047], ["O", "4i", 0.1393, 0, 0.0383], ["O", "4i", 0.2003, 0, 0.6318], ["O", "8j", 0.0387, 0.1513, 0.3036], ["O", "8j", 0.1309, 0.3482, 0.0225], ["O", "8j", 0.1342, 0.3573, 0.6113]]}}, "values": {"volume_Å3_per_atom": 14.09, "density_g_per_cm3": 3.62, "formation_energy_eV_per_atom": -2.363, "band_gap_eV": 3.73, "least_direct_gap_eV": 3.74, "magnetic_order": "none"}, "measured": ["Measured at 293 K: a = 10.157 Å, b = 9.246 Å, c = 7.030 Å and β = 105.90° (Gemmi et al., Journal of Applied Crystallography, 2015; COD 2300504). The relaxed volume is 6.5% larger. In the measured cell, the relaxed fractional coordinates put every atom within 0.12 Å of its measured place."], "notes_on_the_results": {"notes": ["Relaxed MgMoO₄: space group C2/m, 24 atoms in the primitive cell, 14.09 Å³ per atom, 3.62 g/cm³", "Neighbours: Mg1 and Mg2 have 6 O at 2.05 to 2.22 Å [MgO₆ octahedron, angles 80 to 99°]. Mo1 and Mo2 have 4 O at 1.75 to 1.86 Å [MoO₄ tetrahedron, angles 105 to 118°]. O1 has 1 Mo at 1.86 Å and 3 Mg (1 at 2.20 and 2 at 2.22 Å). O2, O4 and O5 have 1 Mo at 1.75 to 1.76 Å and 1 Mg at 2.05 to 2.10 Å. O3 has 1 Mo at 1.82 Å and 2 Mg at 2.12 and 2.17 Å. The shortest Mg–Mg distance is 3.30 Å and Mg–Mo 3.51 Å.", "Formation energy: −2.363 eV per atom, from hcp Mg (space group P6_3/mmc), bcc Mo (space group Im-3m) and O₂ molecules.", "Magnetism: no moments survive from a start with parallel spins.", "Band gap (BEEF-vdW): 3.73 eV, indirect, from the zone-boundary point k = (1, 0, 0) to Γ. The least direct gap is 3.74 eV, at Γ. Here k is in the reciprocal axes of the conventional cell."]}, "run_times": {"this_calculation": ["VASP, BEEF-vdW single point, 2 runs (24 atoms): 2.1 min (18 k-points, spin-polarised, light settings) and 4.1 min (60 k-points) on 32 vCPUs (AMD EPYC).", "The learned potential PET-OMat, finite-difference Hessian to precondition DFT's relaxation (24 atoms): 14 s on 4 vCPUs (AMD EPYC).", "VASP, BEEF-vdW relaxation (24 atoms, 18 k-points, 6 steps): 6.3 min on 32 vCPUs (AMD EPYC).", "VASP, BEEF-vdW single point with band energies (24 atoms, 36 k-points, bands at 93 k-points): 7.3 min on 32 vCPUs (AMD EPYC).", "Together these used 11 vCPU-hours."]}}